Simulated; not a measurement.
{"formula": "NaVO(AsO4)", "space_group": "P2_1/c", "property": "magnetic ground state among collinear orders", "method": {"name": "r²SCAN+U (U = 1 eV on V)", "program": "dft", "known_error": "On oxides and halides with a U in our tests, it told rightly whether a magnet has a net moment or is an antiferromagnet in 158 of 184, missed measured ordered moments by 0.3 μB on average, and gave an order to 10 of 11 that really have none. Its competing phases and elements may have used any of our builds. Put on one zero, their energies agreed within 0.13 meV per atom in nine of ten, but about one magnetic run in fifty ended in another state."}, "notes": ["The moments are spins alone, and a site's is that within a sphere whose radius is about 0.4 of its atom's shortest bond.", "A label such as O3 counts that element's sites, in the structure's order.", "A U can give moments to a compound with one d electron that really has none, as it does the metal SrVO₃, and VO₂, whose ions really pair."], "caution": "Some of these results are doubtful; see the notes after them.", "structure": {"cell": {"a": 6.66, "b": 8.72, "c": 7.157, "beta": 114.79}, "sites": [["Na", "4e", 0.2406, 0.081, 0.2244], ["V", "4e", 0.2568, 0.7385, 0.9756], ["As", "4e", 0.2487, 0.0642, 0.7472], ["O", "4e", 0.0509, 0.176, 0.5746], ["O", "4e", 0.1501, 0.5449, 0.3864], ["O", "4e", 0.2475, 0.6863, 0.7506], ["O", "4e", 0.3692, 0.543, 0.1256], ["O", "4e", 0.4309, 0.1911, 0.9075]], "relaxed_in": "r²SCAN+U (U = 1 eV on V)", "starting_structure": "a calculated one from the Materials Project"}, "values": {"magnetic_order": "antiferromagnetic", "kind_of_order_is_decided_in_this_method": true, "net_moment_μB_per_formula_unit": 0.0, "site_moments_μB": {"V": [0.73, -0.73], "O3": [0.1, -0.1]}, "list_of_orders": [{"order": "the ground state's order (spins opposed in none of the V–V pairs at 3.58 Å, all at 5.19 Å and all at 5.49 Å)", "energy_meV_per_magnetic_atom": -2.2}, {"order": "spins opposed in half of the V–V pairs at 3.58 Å, none at 5.19 Å and all at 5.49 Å", "energy_meV_per_magnetic_atom": -1.5}, {"order": "spins opposed in none of the V–V pairs at 3.58 Å, all at 5.19 Å and none at 5.49 Å", "energy_meV_per_magnetic_atom": -1.2}, {"order": "spins opposed in none of the V–V pairs at 3.58 Å, none at 5.19 Å and all at 5.49 Å", "energy_meV_per_magnetic_atom": -1.0}, {"order": "spins opposed in all of the V–V pairs at 3.58 Å, all at 5.19 Å and all at 5.49 Å", "energy_meV_per_magnetic_atom": -0.7}, {"order": "parallel spins", "energy_meV_per_magnetic_atom": 0}]}, "ground_state": {"method": "r²SCAN+U", "program": "dft", "energy_above_hull_meV_per_atom": 0}, "notes_on_the_results": {"notes": ["By their coarse meshes of k-points, the list's energies can be several meV off.", "Spins are parallel out to 3.58 Å, and opposed in all of the V–V pairs at 5.19 Å and in all at 5.49 Å. The spins form alternating (010) layers, 4.4 Å apart. The pairs that O bridges at over 140° are V–O–V at 3.58 Å (146°), all parallel.", "This is the lowest state found from 16 collinear starts. The list's distances and energies, per V, are from rougher runs with fewer k-points, on the structure relaxed from parallel spins. With the full k-points, and relaxed only where that promised a gain, this state lies 2.2 meV per V below parallel spins. Relaxing this order promised next to no gain, so its structure is the one to which the parallel start relaxed. The list leaves out further states, from −0.4 up.", "The electrons with a U may settle in several states, and this is the lowest that a search found in this cell."]}}